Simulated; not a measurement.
{"fragment": "Cu(dmap)2", "formula": "CuC10H24N2O2", "covered_by": "CH3CH(CH2)CH3*, 5 in the cell, or 2.7 a nm²", "abbreviations": {"CH3CH(CH2)CH3": "isobutyl, C4H9", "dmap": "1-dimethylamino-2-propoxide, C5H12NO"}, "face": "θ-CuAl₂(001)", "about": "Part of a network of reactions for the thermal atomic layer deposition of CuAl2 on itself. The slab was cut from the crystal at rev-vdW-DF2's lattice (a = 6.044, c = 4.870 Å), and is 7.1 Å thick, with its lowest 55% of atoms held and Al outermost. In rev-vdW-DF2 it had the lowest surface energy of 29 endings of 9 low-index faces that aren't polar, each in its smallest cell, at chemical potentials midway between those of the film's equilibria with its two neighbouring solids. In rev-vdW-DF2's tests of this slab with Cl, CO and an adatom, a finer k-mesh than the energies' moved an energy of adsorption by up to 0.07 eV (5.8%), a wider cell (where the site was the same) by 0.02 eV (1.8%), and more held layers by 0.10 eV (8.0%), where the percentages are of those energies' mean size. The film is taken to be this form of the crystal, though it may grow in another, or be amorphous.", "method": "Plane-wave PAW DFT in our DFT code. rev-vdW-DF2 made the structures and vibrations, from starts that learned potentials proposed, and r²SCAN+rVV10, optB88-vdW and RPBE are single points on those structures. optB88-vdW is close kin to rev-vdW-DF2, so their agreement shows little. RPBE has no dispersion, so it binds large fragments too weakly, to the slab and to each other. A star marks what is adsorbed. Energies are electronic, with no zero-point energy unless they say so. PET-MAD ran with D3 dispersion. The slab is Al80Cu30, with its lowest 60 atoms held, in a cell of 1.83 nm² by 27.5 Å, with a dipole correction. Its k-mesh is 2×2 shifted for structures and 3×3 for energies, which are extrapolated from a Gaussian smearing of 0.2 eV. Each energy had a search for lower electronic states. rev-vdW-DF2's also tested for a magnet, and the other methods have spin only where it found one. In a bond or a structure the slab's atoms are marked (s) and the layer's (l), and z is from the slab's highest atom under the layer alone. Atoms count as bonded within 1.22 times the sum of their covalent radii plus 0.1 Å, and hollows of different stacking aren't told apart. Wavenumbers are with the slab held still, so by the reduced mass the stretch of a bond to one of its atoms is too low, by up to about half where that atom is much the lighter. The layer is held still too, so the stretch of a heavy atom's bond to one of its light atoms can be several times too low. The layer's copies are spectators, and whatever the equation names is added to them. Every structure has that same count, which stay whole on the slab but are arranged anew, and its energy is taken against the layer alone, as its own search arranged it, which needn't be the lowest way. What is added can squeeze the spectators into the rest of a small cell, which can cost more than on a wide face at this coverage. Only a metal atom that is added, bare or in a complex, may bond to spectators, and not if one of its ligands is their like. Any other bond to one counts as another species, and so as another step. Whether such a layer would form, or last at a process's temperature, isn't tested here.", "the_layer_alone_in_rev-vdW-DF2": {"copies_by_their_bonds": {"C to 1 Al": 5}}, "known_errors": ["Against 9 binding energies of H, O and small molecules on Ru, Rh and Ir, derived from measurements, the mean absolute error was 0.33 eV (29% of the mean size) in rev-vdW-DF2, 0.49 (43%) in r²SCAN+rVV10, 0.33 (29%) in optB88-vdW and 0.29 (25%) in RPBE. In rev-vdW-DF2, all of them were too strong. RPBE's error is mostly that of NH₃ and two alkanes, which it binds too weakly or not at all. In rev-vdW-DF2, 7 differences between them of over 0.2 eV (0.61 on average) were 25% off, and 100% had the right sign. So rev-vdW-DF2 missed our pass mark (0.2 eV and 25%, with differences under 50% off and 85% right in sign). Trends between faces are barely tested. No measured case had a halogen, a precursor or a large ligand, or was on Mo or a compound.", "In all 26 whole reactions that were checked against tabulated enthalpies (of metal halides, carbonyls and RuO₄), all four methods put the way from the gaseous precursor to the film too far uphill, by a mean 1.6 to 1.9 eV a molecule (47% to 57% of the mean size). Their spread doesn't show this error, and how it's shared among the steps is unknown.", "That check is of clean faces. Among spectators only two values were checked, water's binding among O on Ru and CO's barrier to burning among O on Rh (with 0.44 of a layer, against the measured 0.5), and the mean absolute error was 0.18 eV (20% of the mean size) in rev-vdW-DF2, 0.33 (37%) in r²SCAN+rVV10, 0.18 (21%) in optB88-vdW and 0.27 (30%) in RPBE. These are too few for a pass.", "A lower arrangement may exist. A fragment that is no step's reactant has seldom had such a start.", "Of 161 random states and tops on covered faces, a search twice as long from another seed found one lower by over 0.1 eV for 29 (18%), by 1.12 eV at most, and only a higher one for 25. It found one for 1 of the 2 that had none.", "In 14 random cases with no spin in the narrower cells, VASP's r²SCAN+rVV10 gave the saddles' heights over their two ends within 0.008 eV of this program's on average (1.0% of their mean size), and 0.04 eV at worst."], "search": "The learned potential PET-MAD relaxed 112 starts, and then 64 changes to the lowest. The starts brought the free molecule down onto the layer or into a hole in it, or took its poses from the clean face, so a lower form may lie behind a barrier. One more had DFT's state on the clean face, held while the spectators settled. Some were set aside, as it broke up (7 starts). Another learned potential relaxed the lowest again. DFT relaxed 5 of the proposed structures.", "reaction": "Cu(dmap)2(g) → Cu(dmap)2*", "its_energy_eV": {"covered": {"rev-vdW-DF2": -4.07, "r²SCAN+rVV10": -4.7, "optB88-vdW": -4.55, "RPBE": 0.01, "range": "4.71 eV, 141% of their mean size (0.63 eV without RPBE)", "signs": "too near zero to tell"}, "clean": {"rev-vdW-DF2": -4.84, "r²SCAN+rVV10": -5.05, "optB88-vdW": -5.02, "RPBE": -2.65}}, "rise_from_the_clean_face_eV": {"rev-vdW-DF2": 0.77, "r²SCAN+rVV10": 0.35, "optB88-vdW": 0.47, "RPBE": 2.66, "range": "2.31 eV, 217% of their mean size (0.42 eV without RPBE)", "signs": "agree"}, "in_rev-vdW-DF2": {"bonded": "Cu to 3 Al; O to 1 Al (×2); N to 1 Al", "bonded_on_the_clean_face": "Cu to 4 Al and 1 Cu; O to 1 Al; N to 1 Al; O to 2 Al", "bonds_to_the_slab_Å": {"Cu1–Al(s)": [2.33, 2.53, 2.79], "O8–Al(s)": [1.82], "N12–Al(s)": [2.25], "O27–Al(s)": [1.82]}, "own_bonds_Å": {"C2–C6": 1.52, "Cu1–O8": 2.14, "C6–O8": 1.43, "C6–C9": 1.53, "C9–N12": 1.49, "N12–C13": 1.48, "N12–C17": 1.48, "C21–C25": 1.52, "Cu1–O27": 2.22, "C25–O27": 1.42, "C25–C28": 1.53, "Cu1–N31": 2.1, "C28–N31": 1.48, "N31–C32": 1.47, "N31–C36": 1.47}, "bader_charge_e": -1.97, "bader_charges_e": {"Cu1": -0.3, "C2": 0.03, "C6": 0.51, "O8": -1.32, "C9": 0.26, "N12": -1.1, "C13": 0.28, "C17": 0.29, "C21": 0.02, "C25": 0.53, "O27": -1.32, "C28": 0.31, "N31": -0.96, "C32": 0.29, "C36": 0.31}, "work_function_eV": {"the_layer_alone": 4.11, "with_it": 3.21}, "to_the_nearest_spectators_Å": ["H18–H(l) 1.90", "H26–H(l) 1.91", "H33–H(l) 1.93"], "structure_Å": "Cu1 0.00 0.00 1.46; C2 -3.02 0.70 3.83; H3 -2.11 0.63 4.44; H4 -3.78 1.23 4.43; H5 -3.39 -0.32 3.63; C6 -2.75 1.44 2.53; H7 -3.73 1.68 2.06; O8 -2.05 0.60 1.62; C9 -1.98 2.73 2.80; H10 -2.01 2.97 3.88; H11 -0.93 2.57 2.51; N12 -2.45 3.96 2.09; C13 -1.48 5.01 2.45; H14 -1.41 5.10 3.55; H15 -1.81 5.97 2.03; H16 -0.49 4.76 2.04; C17 -3.77 4.36 2.62; H18 -4.49 3.56 2.45; H19 -4.11 5.26 2.10; H20 -3.70 4.57 3.70; C21 1.92 3.37 3.41; H22 2.66 3.38 4.22; H23 0.95 3.70 3.82; H24 2.23 4.08 2.63; C25 1.78 1.98 2.80; H26 2.79 1.64 2.48; O27 0.91 2.01 1.68; C28 1.23 1.01 3.84; H29 0.27 1.41 4.21; H30 1.92 0.94 4.71; N31 0.97 -0.34 3.29; C32 2.24 -1.02 3.01; H33 2.01 -2.00 2.57; H34 2.83 -1.16 3.94; H35 2.84 -0.45 2.28; C36 0.23 -1.16 4.26; H37 0.81 -1.29 5.20; H38 -0.73 -0.70 4.50; H39 0.05 -2.15 3.83; Al(s) 0.23 -1.13 -0.57; Al(s) -2.09 0.81 -0.19; Al(s) 1.08 1.66 -0.10; Al(s) -2.62 3.95 -0.15; H(l) -6.37 3.70 2.21; H(l) 4.67 1.74 2.17; H(l) 3.68 -2.92 2.27"}, "notes": ["Cu(dmap)2* is bound differently on the clean face (Cu to 4 Al and 1 Cu; O to 1 Al; N to 1 Al; O to 2 Al), so the two faces' values are of unlike states."], "doubts": ["Some of these results are doubtful; see the notes after them."], "notes_on_the_results": {"doubts": ["Cu(dmap)2*, with the layer, moves an atom of the slab by about 1.04 Å, so it doesn't simply lie on the face as that was cut.", "Cu(dmap)2* on the clean face is 0.27 eV higher in rev-vdW-DF2 in the lowest pose found with no bond past the usual limit."]}, "run_times": ["a search for a fragment's layers with the learned potential PET-MAD (266 atoms): 10,090 s on 16 vCPUs (AMD EPYC).", "anneals by molecular dynamics, and relaxations with a learned potential, and not DFT (175 atoms): 129 s on one shared H100.", "relaxations with a learned potential, and not DFT, 2 runs (175 to 214 atoms): 1 to 3 s each on one shared H100.", "rev-vdW-DF2 relaxation of a slab in our DFT code, 10 runs (175 to 214 atoms): 218 to 1,749 s each on 16 vCPUs (AMD EPYC, Intel Xeon).", "rev-vdW-DF2 single point on a slab in our DFT code, with a search for lower electronic states, 4 runs (175 atoms): 74 to 397 s each on 16 vCPUs (AMD EPYC).", "a search for a fragment's poses with the learned potential PET-MAD (149 atoms): 1,717 s on 16 vCPUs (AMD EPYC).", "a search for a fragment's poses among spectators with the learned potential PET-MAD (214 atoms): 8,000 s on 16 vCPUs (Intel Xeon).", "a search for spectators' places around a held fragment with the learned potential PET-MAD (214 atoms): 1,297 s on 16 vCPUs (Intel Xeon).", "r²SCAN+rVV10 single point on a slab in our DFT code, with a search for lower electronic states, 2 runs (175 atoms): 352 to 480 s each on 16 vCPUs (AMD EPYC).", "optB88-vdW single point on a slab in our DFT code, with a search for lower electronic states, 2 runs (175 atoms): 151 to 197 s each on 16 vCPUs (AMD EPYC).", "RPBE single point on a slab in our DFT code, with a search for lower electronic states, 2 runs (175 atoms): 97 to 111 s each on 16 vCPUs (AMD EPYC).", "rev-vdW-DF2 single point on a slab in our DFT code, with a search for lower electronic states, 2 runs (214 atoms): 168 to 528 s each on 32 vCPUs (AMD EPYC).", "rev-vdW-DF2 force constants of an adsorbate by finite differences in our DFT code, 7 runs (214 atoms): 903 to 3,975 s each on 16 vCPUs (AMD EPYC, Intel Xeon).", "r²SCAN+rVV10 single point on a slab in our DFT code, with a search for lower electronic states, 2 runs (214 atoms): 268 to 570 s each on 32 vCPUs (AMD EPYC, Intel Xeon).", "optB88-vdW single point on a slab in our DFT code, with a search for lower electronic states, 2 runs (214 atoms): 99 to 287 s each on 32 vCPUs (AMD EPYC).", "RPBE single point on a slab in our DFT code, with a search for lower electronic states, 2 runs (214 atoms): 67 to 316 s each on 32 vCPUs (AMD EPYC, Intel Xeon).", "rev-vdW-DF2 relaxation with a molecule's height held in our DFT code, with the learned potential PET-MAD choosing the steps, 2 runs (214 atoms): 1,297 to 1,484 s each on 16 vCPUs (AMD EPYC, Intel Xeon)."]}